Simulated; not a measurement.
{"formula": "C19H16N2", "space_group": "P-1", "property": "relaxed structure and formation energy", "method": {"name": "r²SCAN+rVV10", "program": "dft", "known_error": "On molecular and organic crystals with hydrogen in our tests, none with a Hubbard U, it put 14 formation energies 0.1 eV per atom below their measured enthalpies, and made volumes 5% too small, on average. Its competing phases and elements may have used any of our builds. Put on one zero, their energies agreed within 0.13 meV per atom in nine of ten, but about one magnetic run in fifty ended in another state."}, "notes": ["The hull is built from a list of measured and predicted phases of these elements, in the same method. Most of those were relaxed by a learned potential and then loosely by DFT, which in a few left the potential's cell as it was.", "The formation energy leaves out zero-point energy, which matters with so much hydrogen, and in our tests those of compounds rich in N–H bonds lay 0.06 to 0.19 eV per atom below their measured enthalpies.", "The cohesive energy is relative to free atoms, and not to free molecules.", "An organic compound can lie far above the hull and still keep, since its bonds change only over high barriers.", "The groups are judged by their atoms' distances, and leave out bonds to metals.", "A label such as C1 counts that element's sites, in the structure's order.", "The formation energy is relative to graphite, H₂ molecules and N₂ molecules.", "Our list of phases has no other structure of this formula, so none was compared.", "In a crystal of molecules, the gap in r²SCAN+rVV10 was typically 35 to 45% narrower than by G₀W₀ in our tests."], "structure": {"cell": {"a": 4.565, "b": 12.574, "c": 11.991, "alpha": 100.93, "beta": 91.66, "gamma": 95.74}, "sites": [["C", "2i", -0.0344, 0.2972, 0.0282], ["C", "2i", 0.0183, 0.0489, 0.697], ["C", "2i", 0.055, 0.6071, 0.745], ["C", "2i", 0.0717, 0.9573, 0.745], ["C", "2i", 0.0686, 0.2947, 0.2259], ["C", "2i", 0.08, 0.2475, 0.1112], ["C", "2i", 0.1648, 0.6069, 0.9415], ["C", "2i", 0.1277, 0.1323, 0.3159], ["C", "2i", 0.1768, 0.5577, 0.8273], ["C", "2i", 0.1778, 0.1503, 0.7342], ["C", "2i", 0.2491, 0.6826, 0.4333], ["C", "2i", 0.1925, 0.2427, 0.3142], ["C", "2i", 0.2939, 0.9691, 0.8304], ["C", "2i", 0.2857, 0.0898, 0.3988], ["C", "2i", 0.3235, 0.4556, 0.7946], ["C", "2i", 0.3942, 0.1597, 0.8201], ["C", "2i", 0.4682, 0.7467, 0.5223], ["C", "2i", 0.3912, 0.303, 0.3996], ["C", "2i", 0.4533, 0.0701, 0.8676], ["H", "2i", -0.021, 0.26, 0.9395], ["H", "2i", 0.0276, 0.7046, 0.4524], ["H", "2i", 0.0628, 0.5702, 0.6558], ["H", "2i", 0.1364, 0.2192, 0.6961], ["H", "2i", 0.2481, 0.5952, 0.4291], ["H", "2i", 0.1807, 0.1724, 0.0869], ["H", "2i", 0.2578, 0.5691, 0.0067], ["H", "2i", 0.2984, 0.7006, 0.3497], ["H", "2i", 0.2546, 0.3962, 0.8471], ["H", "2i", 0.2955, 0.9311, 0.4341], ["H", "2i", 0.3441, 0.8997, 0.8661], ["H", "2i", 0.2732, 0.4181, 0.7055], ["H", "2i", 0.3705, 0.9206, 0.0676], ["H", "2i", 0.4789, 0.7621, 0.1491], ["H", "2i", 0.4455, 0.3894, 0.4024], ["H", "2i", 0.4367, 0.5264, 0.1934], ["N", "2i", 0.1995, 0.9813, 0.3882], ["N", "2i", 0.5156, 0.854, 0.5233]], "relaxed_in": "r²SCAN+rVV10", "before_relaxation": {"source": "a measured one from the Crystallography Open Database", "space_group": "P-1", "cell": {"a": 4.824, "b": 12.372, "c": 12.693, "alpha": 104.81, "beta": 95.57, "gamma": 90.93}, "sites": [["C", "2i", 0.0006, 0.2831, 0.0271], ["C", "2i", 0.0252, 0.0389, 0.6887], ["C", "2i", 0.0349, 0.6103, 0.7567], ["C", "2i", 0.0571, 0.9524, 0.742], ["C", "2i", 0.1007, 0.2895, 0.2176], ["C", "2i", 0.1166, 0.2365, 0.1079], ["C", "2i", 0.1362, 0.6189, 0.9459], ["C", "2i", 0.1507, 0.1342, 0.3135], ["C", "2i", 0.1591, 0.5639, 0.8376], ["C", "2i", 0.1992, 0.1341, 0.7185], ["C", "2i", 0.207, 0.6825, 0.4538], ["C", "2i", 0.2268, 0.2406, 0.3055], ["C", "2i", 0.2696, 0.9641, 0.8275], ["C", "2i", 0.2964, 0.0948, 0.3974], ["C", "2i", 0.3189, 0.4583, 0.807], ["C", "2i", 0.4062, 0.1432, 0.8036], ["C", "2i", 0.4325, 0.7469, 0.5361], ["C", "2i", 0.4337, 0.2995, 0.3843], ["C", "2i", 0.4408, 0.0589, 0.8574], ["H", "2i", 0.0151, 0.2479, 0.9539], ["H", "2i", 0.0311, 0.715, 0.4689], ["H", "2i", 0.0429, 0.5734, 0.6835], ["H", "2i", 0.1772, 0.1904, 0.6822], ["H", "2i", 0.1997, 0.6061, 0.458], ["H", "2i", 0.206, 0.1693, 0.0889], ["H", "2i", 0.2151, 0.5888, 0.0013], ["H", "2i", 0.2453, 0.6849, 0.3816], ["H", "2i", 0.2491, 0.4041, 0.8412], ["H", "2i", 0.2495, 0.9507, 0.4379], ["H", "2i", 0.2949, 0.9081, 0.8639], ["H", "2i", 0.2961, 0.4286, 0.7289], ["H", "2i", 0.418, 0.9331, 0.0855], ["H", "2i", 0.4755, 0.7932, 0.1747], ["H", "2i", 0.4845, 0.3723, 0.3839], ["H", "2i", 0.487, 0.5249, 0.1684], ["N", "2i", 0.1912, 0.9909, 0.3949], ["N", "2i", 0.497, 0.8509, 0.5294]]}}, "values": {"formation_energy_eV_per_atom": -0.031, "energy_above_hull_meV_per_atom": 135, "cohesive_energy_eV_per_atom": 5.26, "band_gap_eV": 2.44, "gap_is_direct": false, "least_direct_gap_eV": 2.68, "density_g_per_cm3": 1.35, "volume_Å3_per_atom": 9.08, "magnetic_order": "none", "covalent_groups_of_non_metals_per_formula_unit": {"C19H16N2": 1}, "dimensions_of_bonding": 0, "is_polar": false, "nearest_neighbours_Å": {"H–N": 1.03, "C–H": 1.08, "C–N": 1.33, "C–C": 1.39}, "neighbours": {"C1, C3, C6, C7, C10, C13, C16, C18 and C19": "1 H at 1.08 to 1.09 Å and 2 C at 1.39 to 1.40 Å (C–C–C 118 to 122°)", "C2 and C17": "1 N at 1.34 to 1.38 Å and 2 C at 1.39 to 1.50 Å", "C4, C5, C8, C9 and C12": "3 C at 1.39 to 1.50 Å", "C11 and C15": "3 H at 1.09 to 1.10 Å and 1 C at 1.50 Å", "C14": "2 N at 1.33 and 1.36 Å and 1 C at 1.42 Å", "H1, H2, H3, H4, H5, H6, H7, H8, H9, H11, H12, H13, H14, H15 and H16": "1 C at 1.08 to 1.10 Å", "H10": "1 N at 1.03 Å, facing 1 N at 1.90 Å (N–H···N 172°)", "N1": "1 H at 1.03 Å and 2 C at 1.36 and 1.38 Å (C–N–C 109°)", "N2": "2 C at 1.33 and 1.34 Å (116° apart)"}, "lowest_mixture_of_other_formulas": [{"formula": "C", "share_of_atoms": 0.446}, {"formula": "CH4", "space_group": "I-43m", "share_of_atoms": 0.338, "formation_energy_eV_per_atom": -0.258, "structure_is_from": "the Materials Project"}, {"formula": "NH3", "space_group": "P2_13", "share_of_atoms": 0.216, "formation_energy_eV_per_atom": -0.365, "structure_is_from": "the Materials Project"}], "energy_above_that_mixture_meV_per_atom": 135}, "measured": ["Measured at an unlisted temperature: a = 4.824 Å, b = 12.372 Å, c = 12.693 Å, α = 104.81°, β = 95.57° and γ = 90.93° (Zhang et al., Organic & biomolecular chemistry, 2014; COD 7153557). The relaxed volume is 7.8% smaller. In the measured cell, the relaxed fractional coordinates put the farthest atom 0.57 Å from its measured place."], "notes_on_the_results": {"notes": ["DFT reaches this structure both by itself and after a learned potential has taken the relaxation's first steps. No distortion of lower symmetry was looked for, except any that an order of spins or orbitals brings, so the crystal may be unstable against one.", "Its volume ends 8% smaller than in the measured structure from which it began. The calculation leaves out thermal and zero-point expansion.", "The strongest bonds, judged by their lengths, form separate C₁₉H₁₆N₂ groups, and the shortest contact between those is H–N at 1.90 Å. Between atoms other than H it is N–N at 2.93 Å.", "No moments survive from a start with parallel spins.", "The band gap is indirect, from the zone-boundary point k = (0.5, 0, 0) to Γ. The least direct gap lies at Γ. Here k is in the reciprocal axes of the conventional cell."]}, "run_times": {"relaxation_and_ground_state": ["The learned potential PET-MAD, first guess at the structure, which DFT may not use (74 atoms): 74 s on 4 vCPUs (AMD EPYC).", "r²SCAN+rVV10 single point, 2 runs (74 atoms, 16 k-points, spin-polarised): 26 to 31 s each on 16 vCPUs (Intel Xeon).", "r²SCAN+rVV10 relaxation, 5 runs (74 atoms): from 14 s (16 k-points, 2 steps) to 70 s (16 k-points, 15 steps) on 16 vCPUs (Intel Xeon), summing to 3.0 min.", "r²SCAN+rVV10 single point with band energies, 2 runs (74 atoms, 16 k-points): 10 s (bands at 30 k-points) and 44 s (bands at 95 k-points) on 16 vCPUs.", "Together these used 83 vCPU-minutes."]}}